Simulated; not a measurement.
{"what": "the Si 2p and O 1s XPS lines at a defect", "defect": "interstitial H", "place": "1.4 Å into the amorphous SiO₂ from interface 1, the upper (001) face of Si under SiO₂", "stack": "HfO₂/SiO₂ on Si(001)", "series": ["XPS lines: interstitial H in a stack of HfO₂/SiO₂ on Si(001), by its depth at interface 1, the upper (001) face of Si under SiO₂", "XPS lines: interstitial H beside site 99 in a stack of HfO₂/SiO₂ on Si(001), and in stacks of the same bonding, by the channel's share of Ge", "XPS lines: interstitial H beside site 99 in a stack of HfO₂/SiO₂ on Si(001), and in stacks of the same bonding, by the high-κ layer's share of Zr"], "model": "The clean cell has 289 atoms and is 10.9 × 10.9 Å in the plane. It repeats 16 Å of Si, 6 Å of amorphous SiO₂, 10 Å of amorphous HfO₂ and 6 Å of amorphous SiO₂, with no vacuum. The cell is a periodic stack of 16 Å of Si(001), at its own r²SCAN lattice in the plane, and 10 Å of amorphous HfO₂, of about 9.5 g/cm³, with 6 Å of amorphous SiO₂ between them on each side. The channel's two faces have 24 Si–O and 4 Si–H bonds, and 2 Si–Si between their own atoms. The film has just enough oxygen to close every shell. The learned potentials NEP89 and PET-MAD melted the film and cooled it over about 160 ps, with restraints that kept the faces' chosen bonds, the layers and a small dipole, and kept it from crystallising. It was chosen from several such quenches for a clean gap and a weak field in the channel, in r²SCAN. r²SCAN made and undid 24 defects in it, to let it settle, and relaxed its atoms and its period. A real interface has many local structures, and this is only one model.", "method": "XPS binding energies by ΔSCF in VASP 6.6.1, with plane waves to 420 eV and PAW potentials, in the screened hybrid HSE06, the meta-GGA r²SCAN and the GGA PBEsol, each self-consistent. A binding energy is the total energy with one core electron taken from one atom, less the ground state's, with the atoms held. The valence electrons relax about the hole. The hole is spherical and has no spin, and the other core electrons are frozen, so there are no multiplets, spin–orbit splittings, satellites or widths. The structures were relaxed beforehand in our DFT code's HSE06. The runs have the one k-point (¼, ¼, ¼). The electron leaves the cell, and the hole's periodic images are removed by this study's own solution of Komsa and Pasquarello's model, with the layers' calculated optical permittivities. That leaves a lone hole at its nearest interface, with the thick layer on each side going on for ever, and with any layer of under 8.5 Å between them as it is. No layer has free carriers. The defect has the lowest form that a search found near its site, from starts that were built by rule or proposed by learned potentials. It's named as it was built, and its bonds show what it became. Only a few of the added and near atoms have a hole. Most near ones were picked for a bond to an added atom or for the largest change of their potential in our DFT code, so they aren't typical. Each charge has the spin that a search for lower electronic states found in our DFT code, and keeps it with the hole. Of the charges that stayed at the defect, those given are up to three that HSE06 has lowest as the Fermi level crosses the gap of Si, with the one at its top, and the neutral one of a bare O vacancy. None under −4 was tried, and those over +4 only for some impurities and added protons. The defect's own images are removed by that model too, with static permittivities, and its cell is lined up with the clean stack at the far atoms. The PAW files are H, Hf_sv_GW, O and Si_GW. VASP's warning from BRMIX comes once, as a charged cell's run starts from neutral atoms' densities, and is harmless there. Where mixing didn't settle, a run went on by direct minimisation, and any error from FEXCP is that first try's.", "known_errors": "Against measurements, this study's HSE06 values (r²SCAN's at metals) were off on average by 0.32 eV (28.4%) in 55 shifts of atoms at interfaces or defects (with the right sign in 50 of the 51 of 0.3 eV or more), 0.33 eV (12.1%) in 16 shifts between layers (with the right sign in 16 of the 16 of 0.3 eV or more) and 0.42 eV (42% of a typical shift of 1 eV) in 38 lines counted from another element's or from a metal's Fermi level. Our marks are 25% with nine right signs in ten for each of the first two groups, and 0.5 eV for the third. By those, the first misses. Without GeO₂'s values, whose miss led us to change Ge's PAW file, the first group was 0.29 eV (26.6%) off, and the first misses. 49 more measured values have no calculated one. A measured peak's assignment to a bonding is itself often inferred, and some were measured on another shell, as Ga's and Ge's 3d. Of the shifts in the first two groups, Si's 36 were 0.20 eV (10.8%) off; O's 12 were 0.50 eV (32.1%) off. As a test of the frozen core, HSE06's shifts between gas molecules were set against all-electron ΔSCF in PySCF: Si 2p was, on average over 5 shifts, 0.26 eV (12%) too large; O 1s was, on average over 15 shifts, 0.02 eV (1%) off. In r²SCAN, a cell of twice the area moved six shifts in three clean stacks by up to 0.04 eV (4% of a shift of 1 eV), and a 4 × 4 mesh of k-points by up to 0.01. A shift between two layers includes this model's interface dipole. Its error can only be judged from the band offsets, which have the functional's own error too. In our DFT code's HSE06 its barrier for holes from Si into amorphous SiO₂, as a mean over its interfaces, is 0.61 eV (14%) under the median of 4 laboratories' measurements. In our DFT code's HSE06 its barrier for holes from amorphous HfO₂ into amorphous SiO₂, as a mean over its interfaces, is 0.54 eV (53%) under the median of 2 laboratories' measurements. Over this study's defects the size checks average 0.02, 0.03 and 0.07 eV at charges 0, ±1 and ±2 (about 9, 3 and 6% of the initial-state changes), though far-reaching forms have none. At ±3 and ±4, where few have one, the correction for the defect's images averages 0.4 eV (25%). No higher charge has one, so those are the least sure. ", "notes": ["The Fermi levels given are this cell's. With the changes of HSE06's energies in a cell of twice the area, another charge is the lowest over 11% of the gap.", "An unpaired electron splits the lines of the atoms that it lies on, and the values are of the mean.", "A hole and its periodic images can pull an empty level under the filled ones, and the lowest state then has electrons in that level, which sudden photoemission need not put there. Where that happened or was likely, or the run didn't settle, the value is instead that of the state which direct minimisation reaches from the ground state's orbitals, with no empty bands, of which VASP warns. That is so in PBEsol for O212 in the clean stack and O142 in the clean stack, and in r²SCAN and PBEsol for O247 in the clean stack.", "No value is given where the hole pulls an empty level under the filled ones, and draws electrons into it, which sudden photoemission need not do. That is so in r²SCAN and PBEsol for Si85 in charge +1.", "No value is given where the far atoms' levels don't move as a lone hole would move them, so that its images can't be removed. That is so in PBEsol for O97 in charge +1."], "conventions": "A shift is positive where the binding energy is higher, and counts from a layer's mean line in the clean stack: Si 2p from that of the Si and O 1s from that of the amorphous SiO₂ between interfaces 1 and 2. A mean line is that of the layer's regular inner atoms, with their mean initial state and the mean screening of up to three of them. A shift's initial-state part is that of the core's Kohn–Sham level in the ground state, and its final-state part is the rest, which comes from how the hole is screened. Each binding energy is calculated as a difference from the same line in a gas, and put on an absolute scale by the measured Si 2p at 107.3 eV in SiH₄ (as given in Ozaki, arXiv:1607.05544, 2016) and O 1s at 539.9 eV in H₂O (as given in Huang, J. Chem. Theory Comput., 20, 7990, 2024). A shift uses no measured value. The valence edge of Si is its bulk's, at the layer's middle in the clean stack, in each functional's own bands, and a crystal's includes spin–orbit coupling. Its distance from this cell's last filled level is our DFT code's, with r²SCAN's for PBEsol. A measurement from the Fermi level is higher by that level's height over the edge. An IAO charge is an atom's charge in our DFT code's intrinsic atomic orbitals, in HSE06, without the hole. Atoms keep their numbers in the clean stack. A depth counts from the plane that divides two layers, which an interface's own atoms can lie on either side of. Interface 1 is the upper (001) face of Si under SiO₂. Interface 2 is the first interface of SiO₂ with HfO₂. Interface 3 is the second interface of SiO₂ with HfO₂. Interface 4 is the lower (001) face of Si under SiO₂. Added atoms follow the last. A change is an atom's binding energy with the defect, less its own in the clean stack. Places in Å count from the defect's centre, with z across the layers. In the model of the images the defect is three Gaussian charges of either sign, at that centre and 4 Å above and below it, which add up to its own and are fitted to the far atoms' levels. A size check is what a cell of twice the area, relaxed again, would add to a line's initial-state part, going by the potential at that atom in our DFT code's HSE06. The values don't include it.", "mean_lines_of_the_clean_stack": [{"line": "Si 2p", "layer": "Si", "inner_atoms": 64, "of_which_a_hole_counts_in_the_mean": 1, "shift_eV": "the zero", "Si 2p binding energy from the valence edge of Si, eV": {"HSE06": 99.13, "r²SCAN": 99.28, "PBEsol": 99.59}, "standard_deviation_of_their_initial_state_shifts_in_PBEsol_eV": 0.07, "slope_of_the_layer's_initial_state_shifts_along_z_in_PBEsol_eV_per_nm": 0.03, "part of the line that is screening by the other layers, in the continuum model, eV": 0.02}, {"line": "Si 2p", "layer": "amorphous SiO₂ between interfaces 1 and 2", "inner_atoms": 9, "of_which_a_hole_counts_in_the_mean": 3, "shift_eV": {"HSE06": 3.74, "r²SCAN": 3.83, "PBEsol": 3.45}, "Si 2p binding energy from the valence edge of Si, eV": {"HSE06": 102.87, "r²SCAN": 103.11, "PBEsol": 103.04}, "standard_deviation_of_their_initial_state_shifts_in_PBEsol_eV": 0.21, "slope_of_the_layer's_initial_state_shifts_along_z_in_PBEsol_eV_per_nm": -0.34, "part of the line that is screening by the other layers, in the continuum model, eV": -0.54}, {"line": "O 1s", "layer": "amorphous SiO₂ between interfaces 1 and 2", "inner_atoms": 14, "of_which_a_hole_counts_in_the_mean": 3, "shift_eV": "the zero", "O 1s binding energy from the valence edge of Si, eV": {"HSE06": 531.96, "r²SCAN": 532.28, "PBEsol": 532.44}, "standard_deviation_of_their_initial_state_shifts_in_PBEsol_eV": 0.16, "slope_of_the_layer's_initial_state_shifts_along_z_in_PBEsol_eV_per_nm": -0.34, "part of the line that is screening by the other layers, in the continuum model, eV": -0.54}, {"line": "O 1s", "layer": "amorphous HfO₂", "inner_atoms": 27, "of_which_a_hole_counts_in_the_mean": 3, "shift_eV": {"HSE06": -1.33, "r²SCAN": -1.4, "PBEsol": -1.32}, "O 1s binding energy from the valence edge of Si, eV": {"HSE06": 530.63, "r²SCAN": 530.88, "PBEsol": 531.12}, "standard_deviation_of_their_initial_state_shifts_in_PBEsol_eV": 0.23, "slope_of_the_layer's_initial_state_shifts_along_z_in_PBEsol_eV_per_nm": 0.02, "part of the line that is screening by the other layers, in the continuum model, eV": 0.01}, {"line": "Si 2p", "layer": "amorphous SiO₂ between interfaces 3 and 4", "inner_atoms": 8, "of_which_a_hole_counts_in_the_mean": 3, "shift_eV": {"HSE06": 3.92, "r²SCAN": 4.01, "PBEsol": 3.61}, "Si 2p binding energy from the valence edge of Si, eV": {"HSE06": 103.06, "r²SCAN": 103.29, "PBEsol": 103.2}, "standard_deviation_of_their_initial_state_shifts_in_PBEsol_eV": 0.54, "slope_of_the_layer's_initial_state_shifts_along_z_in_PBEsol_eV_per_nm": -0.11, "part of the line that is screening by the other layers, in the continuum model, eV": -0.56}, {"line": "O 1s", "layer": "amorphous SiO₂ between interfaces 3 and 4", "inner_atoms": 16, "of_which_a_hole_counts_in_the_mean": 3, "shift_eV": {"HSE06": 0.06, "r²SCAN": 0.05, "PBEsol": 0.03}, "O 1s binding energy from the valence edge of Si, eV": {"HSE06": 532.02, "r²SCAN": 532.33, "PBEsol": 532.47}, "standard_deviation_of_their_initial_state_shifts_in_PBEsol_eV": 0.33, "slope_of_the_layer's_initial_state_shifts_along_z_in_PBEsol_eV_per_nm": -0.11, "part of the line that is screening by the other layers, in the continuum model, eV": -0.53}], "the_same_atoms_in_the_clean_stack": [{"atom": "Si85", "place": "1.7 Å into the Si from interface 1", "bonds_angstrom": {"Si77": 2.366, "Si94": 2.368, "Si80": 2.379, "Si95": 2.388}, "iao_charge": -0.18, "Si 2p shift, eV": {"HSE06": -0.06, "r²SCAN": -0.07, "PBEsol": -0.07}, "parts_of_PBEsol's_shift_eV": {"initial_state": -0.17, "final_state": 0.1}}, {"atom": "Si96", "place": "0.2 Å into the Si from interface 1", "bonds_angstrom": {"O99": 1.627, "O107": 1.651, "Si88": 2.373, "Si87": 2.431}, "iao_charge": 1.08, "Si 2p shift, eV": {"HSE06": 2.02, "r²SCAN": 2.05, "PBEsol": 1.82}, "parts_of_PBEsol's_shift_eV": {"initial_state": 1.19, "final_state": 0.63}}, {"atom": "O97", "place": "0.1 Å into the Si from interface 1", "bonds_angstrom": {"Si94": 1.648, "Si91": 1.66}, "bond_angles_degrees": [142], "iao_charge": -0.89, "O 1s shift, eV": {"HSE06": -1.02, "r²SCAN": -0.99, "PBEsol": -0.99}, "parts_of_PBEsol's_shift_eV": {"initial_state": 0.06, "final_state": -1.05}}], "with_the_defect": [{"charge": "+1", "net_spin_moment_mu_B": 0, "Fermi levels at which our DFT code's HSE06 has it lowest of the charges that stayed at the defect, in eV over the valence edge of Si where that layer comes nearest, in a gap of 1.13 eV": [0.0], "place": "0.9 Å into the Si from interface 1", "new_bonds_angstrom": {"Si85–H290": 1.58, "Si94–H290": 1.64}, "broken_bonds_angstrom": {"Si85–Si94": 3.11}, "atoms_with_a_hole": [{"atom": "Si85", "which": "bonded to the added H", "place": "1.9 Å into the Si from interface 1", "bonds_angstrom": {"H290": 1.575, "Si77": 2.345, "Si80": 2.365, "Si95": 2.386}, "iao_charge": 0.12, "Si 2p shift, eV": {"HSE06": 1.17}, "change_eV": {"HSE06": 1.24}}, {"atom": "Si96", "which": "4.6 Å from the defect's centre", "place": "0.2 Å into the Si from interface 1", "bonds_angstrom": {"O99": 1.63, "O107": 1.64, "Si88": 2.37, "Si87": 2.435}, "iao_charge": 1.1, "Si 2p shift, eV": {"HSE06": 2.3, "r²SCAN": 2.32, "PBEsol": 2.07}, "parts_of_PBEsol's_shift_eV": {"initial_state": 1.49, "final_state": 0.58}, "change_eV": {"HSE06": 0.29, "r²SCAN": 0.27, "PBEsol": 0.25}, "parts_of_PBEsol's_change_eV": {"initial_state": 0.29, "final_state": -0.04}}, {"atom": "O97", "which": "2.5 Å from the defect's centre", "place": "at interface 1", "bonds_angstrom": {"Si94": 1.604, "Si91": 1.683}, "bond_angles_degrees": [146], "iao_charge": -0.88, "O 1s shift, eV": {"HSE06": -0.03, "r²SCAN": -0.04}, "change_eV": {"HSE06": 0.99, "r²SCAN": 0.96}}], "near_atoms_angstrom": {"H290": [0.0, 0.0, 0.0], "Si85": [-0.81, 0.95, -0.96], "Si94": [1.42, 0.57], "O105": [0.75, -1.26, 1.86], "O97": [2.27, 0.74, 0.88], "Si77": [-2.01, -0.63, -2.21], "O220": [-1.03, 0.25, 2.94], "Si95": [-1.82, 2.51, 0.53], "Si86": [2.25, -2.08, -0.94], "Si80": [0.77, 2.15, -2.25], "Si251": [0.31, 3.29], "O99": [-0.54, 3.43, 0.96], "O106": [-2.5, 2.09, 1.93], "Si91": [3.36, 1.87, 0.28], "Si82": [-3.35, -2.02, -0.86], "Si78": [0.69, -3.38, -2.11], "Si69": [-1.97, -3.53], "Si96": [0.64, 4.52, 0.69]}, "PBEsol's initial-state changes of the near atoms' lines, with no hole, eV": {"Si85 2p": 1.11, "Si94 2p": 1.07, "O105 1s": 0.82, "O97 1s": 0.85, "Si77 2p": 0.36, "O220 1s": 0.41, "Si95 2p": 0.37, "Si86 2p": 0.58, "Si80 2p": 0.42, "Si251 2p": 0.44, "O99 1s": 0.39, "O106 1s": 0.35, "Si91 2p": 0.48, "Si82 2p": 0.31, "Si78 2p": 0.38, "Si69 2p": 0.32}}, {"charge": "0", "net_spin_moment_mu_B": 1, "hirshfeld_spins_in_dft's_HSE06": {"Si88": 0.5}, "place": "1.4 Å into the amorphous SiO₂ from interface 1", "new_bonds_angstrom": {"Si96–H290": 1.49}, "broken_bonds_angstrom": {"Si88–Si96": 3.54}, "atoms_with_a_hole": [{"atom": "Si85", "which": "5.6 Å from the defect's centre", "place": "1.7 Å into the Si from interface 1", "bonds_angstrom": {"Si77": 2.36, "Si94": 2.365, "Si80": 2.378, "Si95": 2.379}, "iao_charge": -0.17, "Si 2p shift, eV": {"HSE06": -0.07, "r²SCAN": -0.09, "PBEsol": -0.09}, "parts_of_PBEsol's_shift_eV": {"initial_state": -0.19, "final_state": 0.1}, "change_eV": {"HSE06": -0.01, "r²SCAN": -0.01, "PBEsol": -0.02}, "parts_of_PBEsol's_change_eV": {"initial_state": -0.02, "final_state": 0.0}, "size_check_eV": 0.0}, {"atom": "Si96", "which": "bonded to the added H", "place": "0.5 Å into the amorphous SiO₂ from interface 1", "bonds_angstrom": {"H290": 1.488, "O99": 1.629, "O107": 1.634, "Si87": 2.442}, "iao_charge": 1.15, "Si 2p shift, eV": {"HSE06": 2.15, "r²SCAN": 2.19, "PBEsol": 1.87}, "parts_of_PBEsol's_shift_eV": {"initial_state": 1.03}, "change_eV": {"HSE06": 0.13, "r²SCAN": 0.14, "PBEsol": 0.06}, "parts_of_PBEsol's_change_eV": {"initial_state": -0.17, "final_state": 0.23}, "size_check_eV": -0.01}, {"atom": "O97", "which": "5.8 Å from the defect's centre", "place": "0.1 Å into the Si from interface 1", "bonds_angstrom": {"Si94": 1.647, "Si91": 1.657}, "bond_angles_degrees": [142], "iao_charge": -0.89, "O 1s shift, eV": {"HSE06": -1.03, "r²SCAN": -1.01, "PBEsol": -1.02}, "parts_of_PBEsol's_shift_eV": {"initial_state": 0.06, "final_state": -1.08}, "change_eV": {"HSE06": -0.01, "r²SCAN": -0.02, "PBEsol": -0.03}, "parts_of_PBEsol's_change_eV": {"initial_state": 0.0, "final_state": -0.03}, "size_check_eV": 0.0}], "near_atoms_angstrom": {"H290": [0.0, 0.0, 0.0], "Si96": [1.03, -0.5, -0.95], "O107": [2.41, -0.6, -0.07], "O99": [0.64, -2.02, -1.4], "H104": [-1.17, 2.2, -0.54], "Si93": [-1.45, 1.75, -1.93], "Si87": [0.48, 0.79, -2.95], "O201": [0.19, 1.38, 2.89], "Si95": [-0.63, -2.96, -1.8], "O106": [-1.35, -3.31, -0.38], "Si175": [3.31, -1.18, 1.14], "Si92": [-3.23, 0.09, -1.9], "O242": [2.55, -0.95, 2.58], "O169": [-0.55, -3.13, 2.2], "O103": [-4.0, -0.03, -0.43], "Si84": [-2.24, -1.78, -3.05], "O289": [1.0, 3.68, 1.87], "Si85": [0.51, -4.59, -3.11], "O97": [3.3, -4.59, -1.46]}, "PBEsol's initial-state changes of the near atoms' lines, with no hole, eV": {"Si96 2p": -0.17, "O107 1s": -0.04, "O99 1s": -0.01, "Si93 2p": -0.06, "Si87 2p": 0.05, "O201 1s": 0.01, "Si95 2p": 0.0, "O106 1s": 0.02, "Si175 2p": -0.05, "Si92 2p": 0.0, "O242 1s": -0.02, "O169 1s": 0.03, "O103 1s": -0.02, "Si84 2p": 0.02, "O289 1s": 0.01}}, {"charge": "−1", "net_spin_moment_mu_B": 0, "place": "1.4 Å into the amorphous SiO₂ from interface 1", "new_bonds_angstrom": {"Si96–H290": 1.5}, "broken_bonds_angstrom": {"Si88–Si96": 3.16}, "atoms_with_a_hole": [{"atom": "Si85", "which": "5.6 Å from the defect's centre", "place": "1.8 Å into the Si from interface 1", "bonds_angstrom": {"Si94": 2.358, "Si77": 2.363, "Si95": 2.382, "Si80": 2.388}, "iao_charge": -0.18, "Si 2p shift, eV": {"HSE06": -0.44, "r²SCAN": -0.43, "PBEsol": -0.39}, "parts_of_PBEsol's_shift_eV": {"initial_state": -0.5, "final_state": 0.11}, "change_eV": {"HSE06": -0.37, "r²SCAN": -0.35, "PBEsol": -0.32}, "parts_of_PBEsol's_change_eV": {"initial_state": -0.32, "final_state": 0.0}, "size_check_eV": -0.03}, {"atom": "Si96", "which": "bonded to the added H", "place": "0.4 Å into the amorphous SiO₂ from interface 1", "bonds_angstrom": {"H290": 1.497, "O99": 1.63, "O107": 1.645, "Si87": 2.41}, "Si 2p shift, eV": {"HSE06": 1.6, "r²SCAN": 1.65, "PBEsol": 1.43}, "parts_of_PBEsol's_shift_eV": {"initial_state": 0.56, "final_state": 0.87}, "change_eV": {"HSE06": -0.42, "r²SCAN": -0.39, "PBEsol": -0.39}, "parts_of_PBEsol's_change_eV": {"initial_state": -0.63, "final_state": 0.24}, "size_check_eV": -0.01}, {"atom": "O97", "which": "5.8 Å from the defect's centre", "place": "0.1 Å into the Si from interface 1", "bonds_angstrom": {"Si94": 1.642, "Si91": 1.68}, "bond_angles_degrees": [140], "iao_charge": -0.89, "O 1s shift, eV": {"HSE06": -1.51, "r²SCAN": -1.46, "PBEsol": -1.41}, "parts_of_PBEsol's_shift_eV": {"initial_state": -0.35, "final_state": -1.06}, "change_eV": {"HSE06": -0.49, "r²SCAN": -0.47, "PBEsol": -0.42}, "parts_of_PBEsol's_change_eV": {"initial_state": -0.41, "final_state": -0.01}, "size_check_eV": -0.03}], "near_atoms_angstrom": {"H290": [0.0, 0.0, 0.0], "Si96": [1.01, -0.55, -0.96], "O107": [2.35, -0.62, 0.0], "O99": [0.54, -2.08, -1.27], "H104": [-1.26, 2.16, -0.51], "Si93": [-1.52, 1.72, -1.91], "Si87": [0.41, 0.74, -2.9], "O201": [0.15, 1.32, 2.93], "Si95": [-0.69, -3.02, -1.77], "Si175": [3.27, -1.23, 1.17], "O106": [-1.42, -3.44, -0.37], "O242": [2.53, -1.01, 2.63], "Si92": [-3.29, 0.05, -1.89], "O169": [-0.62, -3.19, 2.23], "O103": [-4.05, -0.09, -0.41], "O289": [1.01, 3.59, 1.88], "Si84": [-2.29, -1.83, -3.02], "Si85": [0.48, -4.6, -3.12], "O97": [3.25, -4.6, -1.45]}, "PBEsol's initial-state changes of the near atoms' lines, with no hole, eV": {"Si96 2p": -0.63, "O107 1s": -0.44, "O99 1s": -0.46, "Si93 2p": -0.52, "Si87 2p": -0.36, "O201 1s": -0.05, "Si95 2p": -0.31, "Si175 2p": -0.3, "O106 1s": -0.23, "O242 1s": -0.17, "Si92 2p": -0.33, "O169 1s": -0.07, "O103 1s": -0.3, "O289 1s": -0.1, "Si84 2p": -0.28}}], "agreement_of_the_functionals_on_the_changes": {"margin": 0.1, "all methods": {"on_each_atom's_sign": {"agree": 5, "disagree": 0, "too_close_to_tell": 3}, "on_each_pair's_order": {"agree": 22, "disagree": 0, "too_close_to_tell": 6}}, "r²SCAN against HSE06": {"on_each_atom's_sign": {"agree": 6, "disagree": 0, "too_close_to_tell": 2}, "on_each_pair's_order": {"agree": 25, "disagree": 0, "too_close_to_tell": 3}, "mean_difference": 0.0025, "mean_absolute_difference_as_percent_of_the_mean_size": 5.2, "mean_absolute_difference_in_changes_between_atoms_as_percent_of_their_mean_size": 4.7}, "PBEsol against HSE06": {"on_each_atom's_sign": {"agree": 4, "disagree": 0, "too_close_to_tell": 3}, "on_each_pair's_order": {"agree": 15, "disagree": 0, "too_close_to_tell": 6}, "mean_difference": 0.00143, "mean_absolute_difference_as_percent_of_the_mean_size": 16.9, "mean_absolute_difference_in_changes_between_atoms_as_percent_of_their_mean_size": 17.1}}, "median minutes for one hole on 32 CPUs, with each functional starting from the last one's orbitals": {"PBEsol": 8.9, "r²SCAN": 9.7, "HSE06": 67.4}, "run_times": ["single points of the ground state in VASP, in PBEsol, then r²SCAN, then HSE06, 4 runs (289 to 290 atoms): 4,822 to 7,802 s each on 32 vCPUs (AMD EPYC, Intel Xeon).", "single points with a core hole in VASP, in PBEsol, then r²SCAN, then HSE06, 28 runs (289 to 290 atoms): 3,783 to 15,198 s each on 32 vCPUs (AMD EPYC, Intel Xeon).", "single points with a core hole and no empty bands in VASP, from PBEsol's ground state, in PBEsol, 2 runs (289 atoms): 445 to 463 s each on 32 vCPUs (AMD EPYC).", "single points with a core hole and no empty bands in VASP, from PBEsol's ground state, in PBEsol, then r²SCAN (289 atoms): 1,082 s on 32 vCPUs (AMD EPYC)."]}